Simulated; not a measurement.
{"formula": "Cu2HgSiSe4", "space_group": "Pmn2_1", "property": "point defect", "of": {"defect": "Hg on Cu's site"}, "method": {"name": "HSE06 supercell at one k-point, with the atoms held where r²SCAN left them after a search in PBEsol, and corrected for its size", "program": "VASP 6.6.1, with our DFT code for the band gap and the permittivities, and pydefect 0.10.1 for the correction", "known_error": "This sort of defect wasn't checked systematically, but donors' levels deeper than 0.1 eV were 0.3 eV from measured ones on average, and anion vacancies' 0.5 eV."}, "notes": ["Charges from +1 to −1 were calculated, in a supercell of 48 atoms whose images lie 9.5 Å apart. There, at one mean-value k-point, away from Γ, VASP relaxed eight defect structures with PBEsol, and then, with r²SCAN, the best at each charge that the defect held. A relaxation stops, often at its first step in the second functional, once it is predicted to gain under 4 meV more in the first or 8 meV in the second, and that gain is counted. One that runs out of steps may have up to 50 meV left. The size correction (after Kumagai and Oba) uses a static permittivity of 11.8 to 17.4 by axis, from our DFT code's perturbation theory with r²SCAN. That functional gives this crystal a direct gap of only 0.30 eV, so the permittivity is a rough one, from a coarse k-mesh that avoids the points of high symmetry.", "A DX centre isn't ruled out, since the search has missed that deep state of charge −1 in other such donors. Only the nearest neighbours are listed, so longer bonds may be left out.", "A shallow level's depth isn't the hybrid's own, since the model takes its mass and permittivity from the study in r²SCAN.", "The remaining notes are on the crystal's structure and ground state.", "The ground state's two gaps alone don't show whether spin–orbit coupling has inverted the bands.", "r²SCAN puts Cu's and Ag's filled d levels too high, so such a compound's gap is typically 0.6 to 1.1 eV too narrow, and can close."], "caution": "Some of these results are doubtful; see the notes after them.", "structure": {"cell": {"a": 8.035, "b": 6.81, "c": 6.589}, "sites": [["Cu", "4b", 0.2517, 0.1738, 0], ["Hg", "2a", 0, 0.6493, 0.002], ["Si", "2a", 0, 0.3214, 0.4939], ["Se", "2a", 0, 0.2886, 0.8426], ["Se", "2a", 0, 0.6492, 0.4066], ["Se", "4b", 0.2268, 0.1574, 0.3642]], "relaxed_in": "r²SCAN", "starting_structure": "a calculated one from the Materials Project"}, "values": {"host_band_gap_eV": 1.05, "stable_charges": [1, 0], "transition_levels": [{"charges": "+1/0", "above_valence_band_eV": 1.05, "below_conduction_band_eV": 0.0, "kind": "shallow donor"}]}, "ground_state": {"method": "r²SCAN", "program": "our DFT code", "energy_above_hull_meV_per_atom": 0, "magnetic_order": "none"}, "notes_on_the_results": {"notes": ["VASP then ran HSE06 on two of the defect's structures and on the perfect cell, with the atoms held. Those are the states that were stable in r²SCAN or might become so, and the hybrid hasn't tested any other charge. The valence-band top is the perfect cell's highest level, moved by r²SCAN's step from its k-point to the true top, and the gap of 1.0 eV is HSE06's by our DFT code. These values leave out spin–orbit coupling, which narrows the ground state's gap by 0.02 eV.", "As the Fermi level rises through the gap, the defect's charge goes from +1 to 0. (+1/0) is shallow: no deeper state of its electron was found, and a hydrogen-like model with a calculated band mass of 0.11 free-electron masses binds it by under 0.01 eV. No negative state was found to be stable in the gap.", "Counting from the valence-band top, the study from r²SCAN's energies, in the same gap, has (+1/0) shallow, under 0.01 eV from the conduction-band bottom by a hydrogen-like model.", "At a charge of +1, it has 4 Se at 2.62 to 2.66 Å, where Cu had 4 Se at 2.40 to 2.43 Å.", "In HSE06 some of the charge is in a band at a charge of 0, so that state is left out.", "These further numbers aren't settled. A state at a charge of 0 isn't counted, since some of the charge is in a band. If it is counted, then by HSE06's own states, at +1 and 0, (+1/0) lies 0.58 eV inside the conduction band. The energy of so spread an electron depends on the cell. At its one k-point, the perfect crystal's lowest empty level lies 0.82 eV above the conduction-band bottom, and the electron gains up to 0.12 eV by exchange with itself."]}, "run_times": {"this_property": ["Our DFT code, HSE06 single point with band energies (16 atoms, 54 k-points, bands at 1 k-point): 3.5 min on 16 vCPUs (AMD EPYC).", "Our DFT code, r²SCAN single point with band energies (16 atoms, 54 k-points, bands at 4 k-points): 27 s on 4 vCPUs (AMD EPYC).", "Our DFT code, r²SCAN DFPT permittivity and Born charges with their ground state (16 atoms, 36 k-points): 6.0 min on 16 vCPUs (AMD EPYC).", "Our DFT code, r²SCAN DFPT Γ-point phonons with their ground state (16 atoms, 36 k-points): 62 min on 16 vCPUs (AMD EPYC).", "pydefect, finite-size charge corrections, 8 runs: 2 to 3 s each on 4 vCPUs, summing to 17 s.", "Its runs, timed or not, include those on the perfect crystal, and the semilocal search for the defect's structures."]}}